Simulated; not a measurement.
{"formula": "Rb3LaY2S6", "space_group": "C2/m", "property": "refractive index and optical absorption", "method": {"name": "r²SCAN+rVV10 by independent particles, moved to HSE06's gap, without excitons, local fields, phonons or spin–orbit coupling", "program": "dft", "known_error": "In our tests on 54 crystals with direct gaps over 1.2 eV, it missed the refractive index measured below the gap by 3% on average, while Abbe numbers were about a quarter too high, and absorption near the edge was often only half the measured."}, "notes": ["r²SCAN+rVV10 misplaces the f levels of La, so the transitions from or to them are unreliable.", "The onsets share the error of HSE06's gap. In our tests on 150 semiconductors to which it gave 1 to 4 eV, HSE06 missed the measured gap by 0.3 eV on average, and was up to about 1 eV too narrow in ionic ones.", "Coordinates of k are in the reciprocal axes of the conventional cell.", "The remaining notes are on the crystal's structure and ground state.", "The gap in r²SCAN+rVV10 is typically 20 to 30% too narrow, by our tests."], "values": {"refractive_index_at_long_wavelengths": 2.13, "electronic_permittivity": 4.53, "refractive_index_at_589_nm": 2.22, "refractive_index_at_589_nm_by_polarisation": {"perpendicular to the ab plane": 2.15, "along b": 2.26, "along a": 2.26}, "birefringence_at_long_wavelengths": 0.087, "birefringence_at_589_nm": 0.108, "abbe_number": 16, "onset_of_direct_absorption_at_1_per_μm_eV": 3.78, "onset_above_band_gap_eV": 0.45, "onset_of_direct_absorption_at_10_per_μm_eV": 3.92, "direct_absorption_at_589_nm_per_μm": 0, "efficiency_of_an_ideal_solar_cell_0.5_μm_thick_by_direct_absorption_percent": 0.4}, "structure": {"cell": {"a": 7.153, "b": 12.389, "c": 7.976, "beta": 107.42}, "sites": [["Rb", "2a", 0, 0, 0], ["Rb", "4g", 0, 0.3355, 0], ["La", "2d", 0, 0.5, 0.5], ["Y", "4h", 0, 0.1668, 0.5], ["S", "4i", 0.2196, 0, 0.6957], ["S", "8j", 0.2384, 0.3271, 0.6963]], "relaxed_in": "r²SCAN+rVV10", "starting_structure": "a calculated one from the Alexandria database"}, "ground_state": {"method": "r²SCAN+rVV10", "program": "dft", "energy_above_hull_meV_per_atom": 7, "magnetic_order": "none"}, "notes_on_the_results": {"notes": ["Every transition is moved up by 0.62 eV, which makes the least direct gap 3.63 eV, as in HSE06. The band gap in HSE06 is 3.34 eV, and without phonons nothing is absorbed between the two.", "The transition across r²SCAN+rVV10's least direct gap, at the zone-boundary point k = (0.5, 0.5, −0.5), is weak: its Kane energy 2|p|²/m is 0.08 eV, as a mean over polarisations. The first transition at that point whose mean Kane energy is 1 eV or more lies 0.16 eV higher.", "The polarisations' onsets lie close together: their spread, from where one reaches 1 per μm to where all do, is 0.04 eV.", "Up to 11 eV, the mean ε₂, smoothed by 0.1 eV, has peaks of 5.5 at 4.6 eV and 7.0 at 7.0 eV."]}, "run_times": {"this_property": ["HSE06 single point with band energies (12 atoms, 30 k-points, bands at 4 k-points): 21 s on 16 vCPUs (Intel Xeon).", "r²SCAN+rVV10 single point with independent-particle optics (12 atoms, 60 k-points, 30-point k-mesh for the optics, 131 bands, k·p interpolation between the k-points): 1.7 min on 4 vCPUs (Intel Xeon).", "r²SCAN+rVV10 single point with independent-particle optics (12 atoms, 60 k-points, 1 k-point for the optics, 48 empty bands): 52 s on 4 vCPUs (Intel Xeon).", "Together these used 16 vCPU-minutes."]}}